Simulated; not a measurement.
{"material": "amorphous B₅₈Si₄₂ oxynitride with 7% N", "nominal_atomic_percent": {"B": 21.87, "N": 4.36, "O": 57.93, "Si": 15.84}, "how_its_cells_were_made": "The learned potential PET-MAD-S 1.6 cooled 6 melts of about 101 atoms (starting temperature 4000 to 4500 K) at 110 to 120 K/ps, with its pressure corrected to DFT's, to 45% of their starting temperature, and then to 300 K in a few ps. VASP, in r²SCAN+rVV10 without spin, then relaxed each glass's atoms and volume at 0 K. Springs kept the hot anions from pairing. So fast a quench leaves more disorder than a real glass has, and the composition may really crystallise or unmix.", "caution": "Some of these results are doubtful; see the notes after them.", "cell": "Number 4 of 6. One cell's values scatter about the glass's.", "atoms_in_the_cell": {"B": 21, "N": 5, "O": 56, "Si": 16}, "structure": {"method": "A learned potential's quench, last relaxed in r²SCAN+rVV10 by our DFT code.", "cubic_cell_side_angstrom": 10.969, "positions_angstrom": {"B": [[2.56, 5.41, 10.89], [9.41, 5.4, 8.99], [3.61, 2.53, 2.6], [2.54, 0.32, 7.9], [0.47, 1.48, 10.6], [2.31, 3.03, 0.46], [3.21, 0.88, 4.33], [5.98, 8.04, 10.1], [7.09, 4.7, 2.49], [3.06, 9.91, 0.99], [6.0, 1.26, 8.58], [7.42, 6.69, 3.8], [9.39, 3.52, 7.52], [8.76, 10.52, 5.48], [10.24, 5.74, 0.19], [0.79, 6.69, 9.58], [7.35, 8.37, 8.21], [6.89, 5.13, 9.15], [1.62, 10.49, 10.13], [9.13, 1.5, 10.39], [7.68, 2.3, 3.24]], "N": [[10.47, 6.02, 9.81], [2.8, 10.5, 4.65], [10.07, 5.46, 1.4], [8.01, 5.56, 3.25], [6.79, 7.67, 4.31]], "O": [[1.99, 4.17, 10.75], [3.83, 1.71, 5.26], [8.2, 5.22, 9.61], [2.48, 6.12, 7.17], [3.12, 9.34, 2.22], [1.54, 1.12, 7.43], [9.72, 10.51, 4.51], [5.89, 5.02, 10.07], [10.49, 1.46, 2.87], [1.59, 5.5, 4.79], [6.06, 3.27, 5.62], [2.99, 1.39, 3.06], [8.89, 0.87, 9.21], [8.55, 2.4, 4.31], [0.42, 0.19, 10.14], [2.49, 10.64, 9.1], [5.76, 2.52, 8.13], [6.58, 4.94, 7.81], [6.84, 7.5, 9.18], [10.4, 6.68, 3.8], [6.75, 0.41, 7.81], [10.3, 2.22, 10.6], [8.19, 9.36, 8.64], [9.66, 4.87, 7.76], [9.14, 10.93, 6.73], [4.53, 3.22, 3.36], [10.38, 4.06, 3.64], [6.08, 5.26, 1.77], [0.16, 2.12, 5.28], [6.67, 10.4, 0.82], [8.24, 1.47, 0.44], [1.64, 3.66, 6.77], [1.95, 9.71, 0.22], [4.06, 10.73, 0.59], [0.68, 10.08, 2.84], [5.02, 9.26, 5.66], [3.31, 3.06, 1.39], [5.64, 7.36, 0.25], [0.92, 7.65, 8.62], [1.88, 6.49, 10.38], [3.82, 4.41, 5.63], [3.66, 0.03, 7.18], [1.79, 8.0, 3.96], [2.65, 8.7, 6.78], [5.54, 0.93, 9.82], [7.01, 8.15, 6.93], [8.19, 3.03, 7.13], [1.66, 1.88, 0.17], [10.41, 2.64, 7.7], [5.45, 9.26, 9.82], [7.24, 3.36, 2.49], [7.48, 10.11, 5.23], [9.14, 10.41, 1.89], [7.28, 1.06, 2.83], [3.76, 5.6, 0.53], [0.44, 7.45, 6.11]], "Si": [[0.72, 2.35, 6.78], [0.79, 6.91, 4.62], [10.24, 10.82, 3.02], [6.56, 8.79, 5.5], [2.37, 4.92, 6.09], [6.63, 3.46, 7.13], [10.16, 2.53, 4.05], [5.35, 5.77, 0.43], [4.56, 3.14, 4.98], [7.82, 0.32, 1.5], [3.58, 9.83, 6.06], [5.43, 10.58, 10.75], [8.26, 10.89, 8.09], [2.07, 9.49, 3.43], [9.74, 5.42, 3.01], [1.65, 7.52, 7.19]]}}, "density": {"method": "The volume that VASP's r²SCAN+rVV10 gave after the learned potential's quench.", "known_error": "It was 4% from the measured density (root mean square) in 45 oxide glasses and dense films.", "g_per_cm3": 2.07}, "thermal_conductivity": {"method": "Calculated by the harmonic theory of Allen and Feldman, in r²SCAN+rVV10 without spin, by our plane-wave PAW DFT code. That relaxed the cell's atoms again at its volume, to 0.003 eV/Å, and found its force constants by perturbation theory, at 500 eV and Γ. They were interpolated to 4×4×4 wavevectors, with the long-ranged forces of the Born charges. A mode's diffusivity sums its couplings to the others by the heat flux, and we gave that sum's delta function a Gaussian's standard deviation of 1.9 meV, which is four spacings of the lower half of the modes. The modes have Bose–Einstein statistics, and the structure is frozen at every temperature. Anharmonicity, the long free paths of sound waves, any electrons' heat and a film's interfaces are left out.", "known_error": "It usually reads low, and it failed its check on films. For about 55 bulk oxide glasses at room temperature, it gave a median 0.8 of the measured value, and 0.65 to 1.1 for eight in ten. About a quarter of those were measured as diffusivities, which we multiplied by our own heat capacities. For 19 oxide and nitride films the median was 0.8 too, but that range was 0.5 to 1.6, and it predicted the changes between one laboratory's films no better than assuming none. In–Zn and In–Ga–Zn oxides read 0.45 to 0.75, and no oxide of Hf or Zr could be checked. Other temperatures are nearly unchecked, and the cold values can be much lower still, as Si₃N₄'s was at 100 K.", "at_300_k_w_per_m_k": 0.817, "along_x_y_and_z_at_300_k_w_per_m_k": [0.85, 0.724, 0.878], "by_temperature_w_per_m_k": {"100 K": 0.413, "150 K": 0.562, "200 K": 0.67, "250 K": 0.753, "300 K": 0.817, "400 K": 0.912, "500 K": 0.976, "600 K": 1.02}}, "dielectric_response": {"method": "Perturbation theory in r²SCAN+rVV10 by our DFT code, on a shifted 2×2×2 mesh, with the ions' part from the harmonic modes at Γ. One soft mode can dominate that part in a cell.", "known_error": "These weren't themselves checked against measurements. In 356 oxide cells both constants were a median 2% above those of a method in VASP, whose static constant erred by about 25% against measured oxides. That one was 1.6 to 1.8 times too high for five of nine films with much La or Zr, and only 0.4 to 0.6 of the four highest measured constants, those of Nb₂O₅, SrTa₂O₆, LaLuO₃ and a bismuth borate.", "electronic_dielectric_constant": 2.25, "static_dielectric_constant": 3.76, "mean_born_charges_e": {"B": 2.17, "N": -1.87, "O": -1.59, "Si": 3.32}}, "notes_on_the_results": {"caution": ["In this cell, as last relaxed in r²SCAN+rVV10 by our DFT code, boron has only two neighbours within 2 Å at 2 of 21 sites. The learned potential's fast quench often leaves such atoms, which a real glass needn't have. In r²SCAN+rVV10, cells with them typically have a harmonic mode at 1,800 to 2,100 cm⁻¹, which cells without them lack."]}, "run_times": ["r²SCAN+rVV10 relaxation, perturbation theory with a field and Allen–Feldman sums in our DFT code (98 atoms): 348 s on 16 vCPUs (AMD EPYC)."]}